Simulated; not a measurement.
{"formula": "NiSc2SnO6", "space_group": "R3", "property": "infrared spectrum", "method": {"name": "r²SCAN+U (U = 2.4 eV on Ni), from the harmonic vibrations at Γ and the Born charges, with those charges from Berry phases, and with the electronic permittivity in HSE06", "program": "dft", "known_error": "In our tests of r²SCAN on 200 measured infrared and Raman lines of 41 crystals, half of the frequencies were within 1.6% and nine in ten within 7%, soft ones worst, but no intensity was compared with a measurement; none of those tests was on a magnet."}, "notes": ["In our tests HSE06's electronic permittivity was 5% below the measured one in MnO, and 7 to 25% below PBEsol+U's in four oxides.", "By symmetry, the optical modes are 9A + 9E, seen in both Raman and infrared spectra.", "Only a few kinds of bond are examined in naming a mode's motion, so it may also stretch others.", "The lines are at their harmonic, transverse frequencies. Stability away from Γ wasn't calculated. Intensities are areas, averaged over directions and for a mole of the formula as it's written. A relative one has the largest as 100. Brackets give the direction of the field that is absorbed. Only the main shares of the kinetic energy are given.", "The values leave out spin–orbit coupling.", "The remaining notes are on the crystal's structure and ground state.", "In our tests on oxides of divalent Mn or Ni, the gap in r²SCAN with a U was mostly too narrow, by up to 1.8 eV.", "r²SCAN+U can choose the wrong magnetic order, or give one to a crystal that really has none."], "values": {"infrared_active_lines": 18, "strongest_line_cm-1": 434, "its_intensity_km_per_mol": 2754, "total_intensity_km_per_mol": 8943, "highest_polar_longitudinal_frequency_cm-1": 713, "lines": [{"frequency_cm-1": 175, "symmetry": "A (∥ c)", "relative_intensity": 0, "raman_active": true, "kinetic_energy": "Ni 41%, Sn 30%, Sc 28%"}, {"frequency_cm-1": 211, "symmetry": "E (⊥ c)", "relative_intensity": 0, "raman_active": true, "kinetic_energy": "Ni 57%, Sn 30%"}, {"frequency_cm-1": 229, "symmetry": "A (∥ c)", "relative_intensity": 0, "raman_active": true, "kinetic_energy": "Sc 50%, Ni 33%"}, {"frequency_cm-1": 246, "symmetry": "E (⊥ c)", "relative_intensity": 2, "raman_active": true, "kinetic_energy": "Sc 63%, Ni 16%"}, {"frequency_cm-1": 283, "symmetry": "E (⊥ c)", "relative_intensity": 9, "raman_active": true, "kinetic_energy": "O 90%"}, {"frequency_cm-1": 297, "symmetry": "A (∥ c)", "relative_intensity": 58, "raman_active": true, "kinetic_energy": "O 70%, Sc 25%"}, {"frequency_cm-1": 308, "symmetry": "E (⊥ c)", "relative_intensity": 8, "raman_active": true, "kinetic_energy": "Sc 58%, O 31%", "motion": "stretches Sc–O"}, {"frequency_cm-1": 341, "symmetry": "E (⊥ c)", "relative_intensity": 67, "raman_active": true, "kinetic_energy": "O 81%"}, {"frequency_cm-1": 347, "symmetry": "A (∥ c)", "relative_intensity": 1, "raman_active": true, "kinetic_energy": "Sc 48%, O 30%, Sn 17%"}, {"frequency_cm-1": 394, "symmetry": "A (∥ c)", "relative_intensity": 0, "raman_active": true, "kinetic_energy": "O 78%, Sc 19%", "motion": "stretches Sc–O"}, {"frequency_cm-1": 418, "symmetry": "E (⊥ c)", "relative_intensity": 8, "raman_active": true, "kinetic_energy": "O 86%"}, {"frequency_cm-1": 434, "symmetry": "E (⊥ c)", "relative_intensity": 100, "raman_active": true, "kinetic_energy": "O 89%", "motion": "stretches Sc–O and Sn–O"}, {"frequency_cm-1": 454, "symmetry": "A (∥ c)", "relative_intensity": 30, "raman_active": true, "kinetic_energy": "O 94%", "motion": "stretches Sc–O"}, {"frequency_cm-1": 509, "symmetry": "E (⊥ c)", "relative_intensity": 21, "raman_active": true, "kinetic_energy": "O 91%", "motion": "stretches Sc–O"}, {"frequency_cm-1": 512, "symmetry": "A (∥ c)", "relative_intensity": 10, "raman_active": true, "kinetic_energy": "O 96%", "motion": "stretches Sn–O"}, {"frequency_cm-1": 590, "symmetry": "E (⊥ c)", "relative_intensity": 8, "raman_active": true, "kinetic_energy": "O 96%", "motion": "stretches Sn–O and Sc–O"}, {"frequency_cm-1": 594, "symmetry": "A (∥ c)", "relative_intensity": 2, "raman_active": true, "kinetic_energy": "O 100%", "motion": "stretches Sc–O and Sn–O"}, {"frequency_cm-1": 651, "symmetry": "A (∥ c)", "relative_intensity": 1, "raman_active": true, "kinetic_energy": "O 99%", "motion": "stretches Sc–O and Sn–O"}]}, "structure": {"cell": {"a": 5.283, "c": 14.205}, "sites": [["Ni", "3a", 0, 0, 0], ["Sc", "3a", 0, 0, 0.2093], ["Sc", "3a", 0, 0, 0.7071], ["Sn", "3a", 0, 0, 0.4995], ["O", "9b", 0.0036, 0.7041, 0.6002], ["O", "9b", 0.0086, 0.3076, 0.1015]], "relaxed_in": "r²SCAN+U (U = 2.4 eV on Ni)", "starting_structure": "a calculated one from the Alexandria database"}, "ground_state": {"method": "r²SCAN+U", "program": "dft", "energy_above_hull_meV_per_atom": 59, "magnetic_order": "antiferromagnetic"}, "notes_on_the_results": {"notes": ["The Born charges, as means over directions and each element's atoms, are 2.12 for Ni, 3.90 for Sc, 4.08 for Sn and −2.33 for O. A line's dipole needn't follow from the mean Born charges, since their principal values run from −3.03 to −1.60 for O."]}, "run_times": {"this_property": ["r²SCAN+U finite-difference Γ-point phonons with their ground state (20 atoms, 49 k-points, spin-polarised): 7.7 min on 16 vCPUs (Intel Xeon).", "r²SCAN+U single point with Berry-phase polarisation, 21 runs (20 atoms, 5×5×5 k-mesh, spin-polarised): 17 to 85 s each on 16 vCPUs, summing to 20 min.", "HSE06 single point (20 atoms, 16 k-points, spin-polarised): 36 s on 16 vCPUs (Intel Xeon).", "HSE06 DFPT permittivity and Born charges with their ground state (20 atoms, 16 k-points, further k-points of its own for the field's response, spin-polarised): 4.0 min on 16 vCPUs (Intel Xeon).", "Together these used 8.7 vCPU-hours."]}}